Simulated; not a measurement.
{"formula": "GeO2", "space_group": "P4_2/mnm", "property": "point defect", "of": {"defect": "Al on Ge's site"}, "method": {"name": "HSE06 supercell at one k-point, with the atoms held where r²SCAN left them after a search in PBEsol, and corrected for its size", "program": "VASP 6.6.1, with our DFT code for the band gap and the permittivities, and pydefect 0.10.1 for the correction", "known_error": "Only two deep acceptors' levels were checked, which were 0.06 and 0.13 eV deeper than measured; it binds localised holes less deeply than our study in r²SCAN, by up to 2 eV in the widest gaps."}, "notes": ["Charges from +1 to −1 were calculated, in a supercell of 96 atoms whose images lie 10.5 Å apart. There, at one mean-value k-point, away from Γ, VASP relaxed six defect structures with PBEsol, and then, with r²SCAN, the best at each charge that the defect held. A relaxation stops, often at its first step in the second functional, once it is predicted to gain under 4 meV more in the first or 8 meV in the second, and that gain is counted. One that runs out of steps may have up to 50 meV left. The size correction (after Kumagai and Oba) uses a static permittivity of 10.4 to 14.1 by axis.", "Only the nearest neighbours are listed, so longer bonds may be left out.", "The remaining notes are on the crystal's structure and ground state.", "The gap in r²SCAN is typically 20 to 30% too narrow, by our tests."], "caution": "Some of these results are doubtful; see the notes after them.", "structure": {"cell": {"a": 4.411, "c": 2.87}, "sites": [["Ge", "2a", 0, 0, 0], ["O", "4f", 0.306, 0.306, 0]], "relaxed_in": "r²SCAN", "starting_structure": "a calculated one from the Materials Project"}, "values": {"host_band_gap_eV": 3.73, "stable_charges": [0, -1], "further_charges_may_be_stable": true, "transition_levels": [{"charges": "0/-1", "above_valence_band_eV": null, "below_conduction_band_eV": null}]}, "ground_state": {"method": "r²SCAN", "program": "our DFT code", "energy_above_hull_meV_per_atom": 0, "magnetic_order": "none"}, "notes_on_the_results": {"notes": ["VASP then ran HSE06 on two of the defect's structures and on the perfect cell, with the atoms held. Those are the states that were stable in r²SCAN or might become so, and the hybrid hasn't tested any other charge. The valence-band top is the perfect cell's highest level, moved by r²SCAN's step from its k-point to the true top, and the gap of 3.7 eV is HSE06's by our DFT code.", "As the Fermi level rises through the gap, the defect's charge goes from 0 to −1. (0/−1) isn't settled: at a charge of 0, the study in r²SCAN, with self-interaction taken out, traps its hole, and the hybrid binds it less than that study does, and by under 0.6 eV if at all, on a structure from that study. It isn't known whether the defect can turn positive.", "Counting from the valence-band top, the study from r²SCAN's energies, in the same gap, has (0/−1) at 0.71 eV. That study's energy at a charge of 0 isn't plain r²SCAN's, whose self-interaction tends to spread a carrier. The trapped hole's energy is taken from its orbital, as calculated in the same structure without that carrier.", "At a charge of −1, it has 6 O at 1.87 to 1.90 Å, where Ge had 6 O at 1.88 to 1.91 Å.", "With self-interaction taken out, the study in r²SCAN traps a hole 0.71 eV from the valence-band top, at a charge of 0. Methods can differ by half an eV or more on such a carrier, even on one structure.", "These further numbers aren't settled. A state at a charge of 0 isn't counted, since a carrier is bound less than in r²SCAN with its self-interaction taken out. If it is counted, then by HSE06's own states, at 0 and −1, (0/−1) lies 0.28 eV above the valence-band top.", "No starting structure put a second hole into the first one's distortion, so a state with two may lie lower than any here, which would deepen its level or add one.", "HSE06 often makes so wide a gap too narrow, by a few tenths of an eV or, in the widest, by over 2 eV, so levels may lie further from one edge or both than is given, and one just inside the true gap may be missed.", "The remaining notes are on the crystal's structure and ground state.", "The crystal's relaxation began in space group Pnnm with 6 atoms in the primitive cell, and ended within 0.03 Å of the higher symmetry of space group P4_2/mnm."]}, "run_times": {"this_property": ["Our DFT code, r²SCAN single point (6 atoms, 160 k-points): 4 s on 4 vCPUs (AMD EPYC).", "Our DFT code, HSE06 single point (6 atoms, 200 k-points): 8 s on 16 vCPUs (AMD EPYC).", "Our DFT code, r²SCAN single point with band energies (6 atoms, 490 k-points, bands at 4 k-points): 6 s on 4 vCPUs (AMD EPYC).", "Our DFT code, r²SCAN DFPT Γ-point phonons, permittivity and Born charges with their ground state (6 atoms, 250 k-points, further k-points of its own for the field's response): 23 s on 4 vCPUs (AMD EPYC).", "pydefect, finite-size charge corrections, 13 runs: 2 to 4 s each on 4 vCPUs (AMD EPYC), summing to 38 s.", "Its runs, timed or not, include those on the perfect crystal, and the semilocal search for the defect's structures."]}}